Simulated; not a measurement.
{"formula": "Li(O2)4", "space_group": "R-3m", "property": "optical response and colour of a metal", "method": {"name": "r²SCAN+rVV10", "program": "dft", "known_error": "In our tests on 21 metals, its reflectance near 633 nm missed the measured one by 4 percentage points in the median, but by 19 to 28 in copper, TiN and AuAl₂, and in an earlier test by 38 in VN."}, "notes": ["The spectrum is that of independent particles, without local fields or spin–orbit coupling. The free electrons' damping isn't calculated, but taken as 0.1 eV. The transitions between bands are smeared by 0.1 eV, and their lifetimes, which would smooth peaks and dips, are left out.", "A reflectance is a flat surface's at normal incidence, and the colour is that of its mirror reflection in daylight. They and ε are means over polarisations. The film is free-standing and has that mean ε, and the sunlight is AM1.5G. The sphere is far smaller than the wavelength, and a value for a range is a mean over photon energy. The dip is the lowest clear local minimum from 390 to 750 nm, and its place is only rough.", "These are the figures of the magnetic order that is given, and can change much with that order. The plasma energy and colour can be far off if the moments are false.", "The remaining notes are on the crystal's structure and ground state.", "r²SCAN+rVV10 can give a metal moments that are too large, or that the real one lacks, and can choose the wrong order."], "caution": "Some of these results are doubtful; see the notes after them.", "structure": {"cell": {"a": 5.662, "c": 11.282}, "sites": [["Li", "3a", 0, 0, 0], ["O", "6c", 0, 0, 0.4467], ["O", "18h", 0.1653, 0.8347, 0.7784]], "relaxed_in": "r²SCAN+rVV10", "starting_structure": "a calculated one from the Alexandria database"}, "values": {"unscreened_plasma_energy_of_free_electrons_eV": null, "polarisation_of_plasmon_and_onset": "none, as they are those of the mean ε", "lowest_plasmon_eV": null, "interband_onset_eV": null, "reflectance_percent": {"450 nm": 14, "550 nm": 8, "633 nm": 4, "650 nm": 3}, "permittivity_at_633_nm": {"ε1": 2.1, "ε2": 0.03}, "dip_in_reflectance": {"wavelength_nm": 660, "reflectance_percent": 3}, "interband_ε2": {"0.5 eV": 13, "0.75 eV": 10, "1 eV": 2.7, "1.25 eV": 1.8, "1.5 eV": 0.17, "2 eV": 0.03, "3 eV": 1.9, "5 eV": 0.0}, "colour_CIELAB": {"L*": 33, "a*": -3, "b*": -17, "C*": 17}, "sunlight_absorbed_by_an_opaque_piece_percent": 73, "daylight_through_a_10_nm_film_percent": 93, "width_of_hyperbolic_range_eV": 0.45, "absorption_of_a_small_sphere_in_water_um2_per_um3": {"400 to 700 nm": 8.7, "700 to 1350 nm": 18}, "mean_interband_ε2_from_800_to_2500_nm": 5.2}, "ground_state": {"method": "r²SCAN+rVV10", "program": "dft", "energy_above_hull_meV_per_atom": 43, "magnetic_order": "ferrimagnetic"}, "notes_on_the_results": {"notes": ["In this method it is a semimetal, whose few free carriers depend on how the Fermi level is smeared. Their plasma energy comes out about 0.4 eV (0.5 across c and 0.0 along c), which is too rough to count as a value, and the plasmon gets none either.", "Up to 8 eV, the mean ε₂ of the transitions between bands has local peaks of 2.5 at 2.9 eV, 11 at 6.9 eV and 5.1 at 7.6 eV. It is already over 1 at 0.3 eV, the lowest energy that is looked at, so no onset is given. But it falls under 1 higher up. Counting only energies below 5 eV, it stays there longest from 3.71 eV, and that stretch ends at 6.65 eV.", "At 633 nm, depending on the polarisation, it reflects 1% across c and 10% along c, a contrast of 9 points.", "Between 0.5 and 5 eV, a small sphere of it in water absorbs with its most prominent peak at 1.34 eV, where its cross-section for each volume is 70 μm² per μm³ and ε is −3.0 + 1.1i for the polarisation that absorbs most. The sphere's plasmon needs ε₁ near −3.5 and a small ε₂.", "From 1.19 eV to 1.64 eV the crystal is hyperbolic: ε₁ is negative for one polarisation and positive for another, and in both larger in size than ε₂. The loss matters least at 1.48 eV, where ε is −1.3 + 0.26i across c and 3.5 + 0.07i along c. Its lower end is set by the negative ε₁, and just beyond it ε is −3.9 + 3.9i across c. Its upper end is set by the negative ε₁, and just beyond it ε is −0.05 + 0.09i across c. The next widest such range is from 7.73 to 7.99 eV.", "The remaining notes are on the crystal's structure and ground state.", "The crystal's relaxation moved far from the starting structure.", "The crystal's relaxation began in space group C2/m with 9 atoms in the primitive cell, and ended within 0.03 Å of the higher symmetry of space group R-3m.", "The crystal's strongest bonds, judged by their lengths, formed chains before its relaxation, and now form a three-dimensional network.", "Learned potentials relaxed some other structures of this formula and put them higher, and DFT didn't calculate them, so one may still be lower.", "The crystal's O₂ or O₃ groups have unpaired electrons, which r²SCAN+rVV10 spreads into a band. The superoxides of K, Rb and Cs are really insulators (Kováčik et al., 2012, arXiv:1206.1423), and this crystal may well be one too."]}, "run_times": {"this_property": ["r²SCAN+rVV10 single point with independent-particle optics (9 atoms, 384 k-points, 96-point k-mesh for the optics, 62 bands, k·p interpolation between the k-points, spin-polarised): 24 s on 16 vCPUs (Intel Xeon)."]}}